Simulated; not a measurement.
{"formula": "BaSn5", "space_group": "P6/mmm", "property": "sound speeds, the Debye temperature, and rough estimates of the thermal conductivity", "method": {"name": "Christoffel's equation for sound, starting from the crystal as relaxed in MS2", "program": "VASP 6.6.1", "run_in": "MS2", "by_quantity": ["Debye temperature, longitudinal speed of sound, transverse speed of sound: MS2, from the elastic constants"], "in_general": "The elastic constants, from strained cells in the ground state's own method, give the speeds and the Debye temperature. Cahill's model gives the conductivity of a glass, and Slack's formula a rough one for the crystal, with no scattering calculated and the anharmonicity guessed from Poisson's ratio. In our test on 51 measured crystals, with r²SCAN's elastic constants, Slack's was typically off by a factor of 2.6, either way. The ground state's own program gives the stresses. Our own scripts fit the elastic constants to them, and apply the published formulas."}, "structure": {"cell": {"a": 5.422, "c": 7.098}, "sites": [["Ba", "1a", 0, 0, 0], ["Sn", "1b", 0, 0, 0.5], ["Sn", "4h", "1/3", "2/3", 0.2871]], "relaxed_in": "MS2", "starting_structure": "a calculated one from the Materials Project"}, "values": {"longitudinal_sound_speed_of_a_polycrystal_in_km/s": 3.08, "shear_sound_speed_of_a_polycrystal_in_km/s": 1.65, "Debye_mean_of_the_sound_speeds_in_km/s": 1.83, "highest_sound_speed_in_any_direction_in_km/s": 3.27, "lowest_sound_speed_in_any_direction_in_km/s": 1.36, "acoustic_impedance_of_a_polycrystal_in_MRayl": 20.7, "Debye_temperature_from_the_elastic_constants_in_K": 175, "least_lattice_thermal_conductivity_at_300_K_by_Cahill's_model_in_W/(m_K)": 0.36, "lattice_thermal_conductivity_at_300_K_by_Slack's_formula_in_W/(m_K)": null}, "notes_on_the_results": {"notes": ["Sound, from the elastic constants by VASP's MS2: in a polycrystal 3.08 km/s lengthwise and 1.65 in shear, from a bulk modulus of 39.4 GPa, a shear modulus of 18.3 GPa and a density of 6.72 g/cm³. Its acoustic impedance is 20.7 MRayl.", "The three waves' speeds in km/s are 3.27, 1.79 and 1.36 along a; 3.00, 1.79 and 1.79 along c. Over all directions they range from 1.36 to 3.27.", "Debye temperature: 175 K, from a mean speed of 1.83 km/s, which is over the single crystal's directions and weights the slowest waves most.", "Cahill's model gives 0.36 W/(m K) at 300 K for the conductivity that its lattice would have as a glass, which is roughly the least that it could have.", "In MS2 it is a metal, whose electrons carry and scatter heat, so Slack's estimate is left out."]}, "run_times": {"this_calculation": ["The learned potential PET-OMat, finite-difference Hessian to precondition DFT's relaxation, 4 runs (6 atoms): 10 s each on 4 vCPUs (AMD EPYC), summing to 40 s.", "VASP, MS2 relaxation in a fixed cell for the elastic constants, 2 runs (6 atoms, 1,690 k-points): 11 min (3 steps) and 19 min (4 steps) on 16 vCPUs (AMD EPYC).", "VASP, MS2 relaxation in a fixed cell for the elastic constants, 2 runs (6 atoms, 1,690 k-points, 5 steps): 26 to 60 min each on 32 vCPUs (AMD EPYC).", "Together these used 54 vCPU-hours."]}}